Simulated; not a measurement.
{"formula": "Ti5V5Si6", "space_group": "Amm2", "property": "magnetic ground state among collinear orders", "method": {"name": "r²SCAN", "program": "dft", "known_error": "On metals of V to Ni other than oxides and halides in our tests, it told rightly whether a magnet has a net moment or is an antiferromagnet in 82 of 96, made strong magnets' net moments 14% too large on average, and gave moments to 13 of 22 that have no magnetic order. Its competing phases and elements may have used any of our builds. Put on one zero, their energies agreed within 0.13 meV per atom in nine of ten, but about one magnetic run in fifty ended in another state."}, "notes": ["The moments are spins alone, and a site's is that within a sphere whose radius is about 0.4 of its atom's shortest bond.", "A label such as Ti1 counts that element's sites, in the structure's order.", "Plain r²SCAN's moments in the antiferromagnetic metals that we tested were about right where the measured ones are large, but 1 to 2 μB too high where those are about 2 μB or less. Plain r²SCAN also gives moments, small or large, to many metals that have no magnetic order."], "caution": "Some of these results are doubtful; see the notes after them.", "values": {"magnetic_order": "antiferromagnetic", "kind_of_order_is_decided_in_this_method": false, "net_moment_μB_per_formula_unit": 0.0, "site_moments_μB": {"Ti1": [0.19, -0.19], "Ti2": [0.11, -0.11], "Ti3": [0.06, -0.06], "V1": [0.96, -0.96], "V2": [0.06, -0.06]}, "list_of_orders": [{"order": "the ground state's order (spins opposed in none of the V1–V1 pairs at 4.90 Å and all at 7.24 Å)", "energy_meV_per_magnetic_atom": -1.5}, {"order": "parallel spins", "energy_meV_per_magnetic_atom": 0}, {"order": "spins opposed in half of the V1–V1 pairs at 4.90 Å and all at 7.24 Å", "energy_meV_per_magnetic_atom": 12.2}, {"order": "spins opposed in none of the V1–V1 pairs at 4.90 Å and half at 7.24 Å", "energy_meV_per_magnetic_atom": 16.4}, {"order": "spins opposed in all of the V1–V1 pairs at 4.90 Å and half at 7.24 Å", "energy_meV_per_magnetic_atom": 25}]}, "structure": {"cell": {"a": 4.896, "b": 12.458, "c": 7.369}, "sites": [["Ti", "2a", 0, 0, 0], ["Ti", "4d", 0, 0.1192, 0.3739], ["Ti", "4e", 0.5, 0.1205, 0.135], ["V", "2b", 0.5, 0, 0.5157], ["V", "8f", 0.2499, 0.1677, 0.7561], ["Si", "2a", 0, 0, 0.6526], ["Si", "2b", 0.5, 0, 0.8555], ["Si", "4d", 0, 0.2004, 0.0545], ["Si", "4e", 0.5, 0.1977, 0.4564]], "relaxed_in": "r²SCAN", "starting_structure": "a calculated one from the Alexandria database"}, "ground_state": {"method": "r²SCAN", "program": "dft", "energy_above_hull_meV_per_atom": 12}, "notes_on_the_results": {"notes": ["By their coarse meshes of k-points, the list's energies can be several meV off.", "The magnetic order is undecided, since the lowest states are too close to rank with confidence. One of them has a net moment of 1.1 μB per formula unit, and the values are for another. Spins are parallel out to 4.90 Å, and opposed in all of the V1–V1 pairs at 7.24 Å and in none at 7.37 Å. The spins form alternating (010) layers, 6.2 Å apart.", "This is the lowest state found from eight collinear starts. The list's distances and energies, per magnetic atom, are from rougher runs with fewer k-points, on the structure relaxed from parallel spins. With the full k-points, and relaxed only where that promised a gain, this state lies 0.5 meV per magnetic atom below parallel spins. Relaxing this order promised next to no gain, so its structure is the one to which the parallel start relaxed. The list leaves out further states, from +27 up. The atoms that count as magnetic here are 1/5 of the V."]}}